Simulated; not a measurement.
{"formula": "Cs2Sr2(CO3)3", "space_group": "I2_13", "property": "Bader charges", "method": {"name": "r²SCAN, with Bader's analysis of the density", "program": "our DFT code", "known_error": "In our tests on over 100 crystals, our DFT code's and VASP's mean charges of an element differed by 0.01 e in the median, and by about 0.3 e at most, in perchlorates, where our DFT code's match a calculation with all the electrons."}, "notes": ["A Bader charge is not an oxidation state: in a salt it's usually smaller, and in an alloy it also counts how the atoms share the space.", "Our own script averages the atoms' charges, and gives any maximum of the density on a bond between two like atoms of a non-metal or metalloid to those atoms.", "The remaining notes are on the crystal's structure and ground state.", "The gap in r²SCAN is typically 20 to 30% too narrow, by our tests."], "values": {"mean_charges_e": {"Cs": 0.89, "Sr": 1.69, "C": 2.31, "O": -1.34}, "mean_basin_volumes_Å3": {"Cs": 32.9, "Sr": 17.5, "C": 2.9, "O": 16.1}}, "structure": {"cell": {"a": 10.058}, "sites": [["Cs", "8a", 0.305, 0.305, 0.305], ["Sr", "8a", 0.0468, 0.0468, 0.0468], ["C", "12b", 0.3448, 0, 0.25], ["O", "12b", 0.4732, 0, 0.25], ["O", "24c", -0.0037, 0.3612, 0.2818]], "relaxed_in": "r²SCAN", "starting_structure": "a calculated one from the Materials Project"}, "ground_state": {"method": "r²SCAN", "program": "our DFT code", "energy_above_hull_meV_per_atom": 2, "magnetic_order": "none"}, "run_times": {"this_property": ["Our DFT code, r²SCAN single point with Bader charges (32 atoms, 5×5×5 k-mesh): 14 s on 16 vCPUs (AMD EPYC)."]}}